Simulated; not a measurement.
{"formula": "Zr2Ru5AlSi2", "space_group": "P4/mbm", "property": "relaxed structure and formation energy", "method": {"name": "r²SCAN", "program": "dft", "known_error": "On alloys and other crystals with few anions or none in our tests, it missed measured formation enthalpies by 0.05 eV per atom and volumes by 1.5% on average. Its competing phases and elements may have used any of our builds. Put on one zero, their energies agreed within 0.13 meV per atom in nine of ten, but about one magnetic run in fifty ended in another state."}, "notes": ["A learned potential took the relaxation's first steps, and DFT finished it. No distortion of lower symmetry was looked for, except any that an order of spins or orbitals brings, so the crystal may be unstable against one.", "The hull is built from a list of measured and predicted phases of these elements, in the same method. Most of those were relaxed by a learned potential and then loosely by DFT, which in a few left the potential's cell as it was.", "In our tests the cohesive energies of 22 transition metals missed by 0.4 eV per atom on average, and a compound carries its elements' errors in proportion.", "The states at the Fermi level are averaged over about 0.1 eV.", "A label such as Ru1 counts that element's sites, in the structure's order.", "Our list of phases has no other structure of this formula, so none was compared."], "values": {"formation_energy_eV_per_atom": -0.794, "energy_above_hull_meV_per_atom": 0, "cohesive_energy_eV_per_atom": 6.37, "band_gap_eV": 0.0, "states_at_fermi_level_per_eV_per_atom": 0.32, "unenhanced_sommerfeld_coefficient_mJ_per_K2_per_mol_of_atoms": 0.75, "density_g_per_cm3": 8.55, "volume_Å3_per_atom": 14.97, "magnetic_order": "none", "dimensions_of_bonding": 3, "is_polar": false, "nearest_neighbours_Å": {"Ru–Si": 2.33, "Ru–Al": 2.64, "Zr–Si": 2.72}, "neighbours": {"Zr": "3 Si (1 at 2.72 and 2 at 2.96 Å), 10 Ru (2 at 2.87, 4 at 3.00 and 4 at 3.05 Å) and 2 Zr at 3.18 Å", "Ru1": "4 Si at 2.37 Å, 4 Zr at 2.87 Å and 4 Ru at 2.91 Å", "Ru2": "2 Si at 2.33 Å (86° apart), 2 Al at 2.64 Å, 6 Ru at 2.91 to 3.18 Å and 4 Zr (2 at 3.00 and 2 at 3.05 Å)", "Al": "8 Ru at 2.64 Å [cube]", "Si": "6 Ru (4 at 2.33 and 2 at 2.37 Å) and 3 Zr (1 at 2.72 and 2 at 2.96 Å)"}, "shortest_distances_of_other_pairs_Å": {"Al–Al": 3.18, "Si–Si": 3.18, "Zr–Al": 3.58, "Al–Si": 3.82}, "lowest_mixture_of_other_formulas": [{"formula": "Zr3Ru5Si2", "space_group": "P4/mbm", "share_of_atoms": 0.667, "formation_energy_eV_per_atom": -0.8, "structure_is_from": "Alexandria"}, {"formula": "Ru3Al2Si", "space_group": "Cmmm", "share_of_atoms": 0.2, "formation_energy_eV_per_atom": -0.76, "structure_is_from": "Alexandria"}, {"formula": "Ru2AlSi", "space_group": "P4/mmm", "share_of_atoms": 0.133, "formation_energy_eV_per_atom": -0.764, "structure_is_from": "OQMD"}], "energy_above_that_mixture_meV_per_atom": -7}, "structure": {"cell": {"a": 9.699, "c": 3.183}, "sites": [["Zr", "4g", 0.1739, 0.6739, 0], ["Ru", "2c", 0, 0.5, 0.5], ["Ru", "8j", 0.0666, 0.2072, 0.5], ["Al", "2a", 0, 0, 0], ["Si", "4g", 0.3721, 0.8721, 0]], "relaxed_in": "r²SCAN", "before_relaxation": {"source": "a calculated one from the Alexandria database", "space_group": "P4/mbm", "cell": {"a": 9.753, "c": 3.205}, "sites": [["Zr", "4g", 0.1735, 0.6735, 0], ["Ru", "2c", 0, 0.5, 0.5], ["Ru", "8j", 0.0655, 0.2064, 0.5], ["Al", "2a", 0, 0, 0], ["Si", "4g", 0.3719, 0.8719, 0]]}}, "notes_on_the_results": {"notes": ["The formation energy is relative to ω-Zr (lower in r²SCAN than its usual form), hcp Ru, fcc Al and diamond Si.", "The relaxed crystal is itself among the listed phases, one from Alexandria.", "No lower state came from starting with parallel spins."]}, "run_times": {"relaxation_and_ground_state": ["The learned potential PET-MAD, first guess at the structure, which DFT may not use (20 atoms): 16 s on 4 vCPUs (Intel Xeon).", "r²SCAN single point, 4 runs (20 atoms): from 13 s (108 k-points, light settings) to 23 s (108 k-points, spin-polarised, light settings) on 4 vCPUs (AMD EPYC), summing to 74 s.", "r²SCAN single point (20 atoms, 288 k-points): 10 s on 16 vCPUs (AMD EPYC).", "r²SCAN relaxation, 2 runs (20 atoms): 15 s (126 k-points, 6 steps) and 19 s (288 k-points, 4 steps) on 16 vCPUs (AMD EPYC).", "r²SCAN single point with band energies (20 atoms, 144 k-points, bands at 108 k-points): 16 s on 16 vCPUs (AMD EPYC).", "Together these used 22 vCPU-minutes."]}}